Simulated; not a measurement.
{"material": "amorphous As₂₃Se₆₁Te₁₆", "nominal_atomic_percent": {"As": 23.0, "Se": 61.0, "Te": 16.0}, "how_its_cells_were_made": "A learned potential (a NEP) cooled 6 melts of about 100 atoms (starting temperature 1200 K) at 0.7 K/ps, under 0.3 GPa, and another, PET-MAD, annealed them. VASP, in r²SCAN+rVV10 without spin, then relaxed each glass's atoms and volume at 0 K. The melts were cooled under a load, which was chosen to bring six trial glasses near their measured densities. So fast a quench leaves more disorder than a real glass has, and the composition may really crystallise or unmix.", "cell": "Number 3 of 6. One cell's values scatter about the glass's.", "atoms_in_the_cell": {"As": 22, "Se": 60, "Te": 16}, "structure": {"method": "A learned potential's quench, last relaxed in r²SCAN+rVV10 by our DFT code.", "cubic_cell_side_angstrom": 14.499, "positions_angstrom": {"As": [[4.32, 11.26, 10.62], [1.77, 7.7, 1.26], [8.92, 0.66, 7.08], [4.27, 7.12, 12.42], [5.33, 4.16, 11.74], [7.87, 6.43, 3.29], [2.15, 1.39, 0.34], [13.14, 8.43, 2.43], [5.91, 8.47, 6.17], [10.65, 3.47, 7.42], [10.86, 9.59, 5.54], [5.61, 11.51, 4.64], [0.63, 2.82, 5.78], [6.71, 12.45, 7.99], [2.92, 10.2, 13.66], [0.79, 8.1, 6.87], [12.45, 5.75, 9.72], [6.45, 2.52, 9.02], [11.27, 11.45, 12.51], [13.7, 10.94, 9.27], [5.23, 0.65, 13.93], [9.41, 10.8, 9.51]], "Se": [[7.88, 2.32, 1.49], [5.7, 9.4, 9.71], [7.43, 8.49, 2.11], [4.68, 11.68, 6.91], [2.02, 13.74, 2.62], [0.14, 11.33, 11.6], [1.37, 11.78, 8.48], [14.05, 8.6, 8.9], [4.17, 2.72, 0.1], [3.95, 8.7, 0.76], [4.89, 9.25, 4.14], [7.53, 6.75, 5.63], [3.63, 5.54, 10.73], [2.6, 8.7, 11.76], [13.32, 3.99, 11.11], [5.66, 13.22, 10.06], [0.18, 9.92, 5.31], [7.14, 4.53, 10.14], [4.23, 6.92, 6.93], [13.12, 1.47, 5.97], [9.56, 0.55, 13.8], [10.65, 8.04, 7.39], [12.68, 6.12, 1.89], [12.37, 11.21, 6.58], [2.51, 11.52, 3.17], [6.65, 14.48, 6.68], [9.81, 3.65, 1.14], [12.27, 7.85, 4.62], [8.32, 3.03, 6.88], [1.71, 5.62, 0.09], [7.88, 10.97, 5.29], [6.34, 8.17, 11.58], [12.76, 10.24, 14.01], [10.21, 5.11, 9.09], [8.66, 8.81, 8.37], [8.7, 0.28, 9.45], [10.84, 6.08, 12.63], [0.64, 2.39, 13.26], [11.21, 9.75, 10.73], [8.27, 13.49, 12.69], [1.18, 5.16, 8.6], [7.34, 6.08, 13.91], [1.82, 11.58, 5.46], [2.87, 8.52, 7.98], [5.84, 5.29, 2.62], [11.07, 4.73, 5.39], [2.15, 0.89, 5.98], [13.55, 5.24, 7.59], [6.8, 3.29, 3.36], [3.06, 14.19, 13.4], [4.81, 3.44, 7.46], [10.95, 14.38, 10.13], [14.07, 13.58, 11.35], [10.38, 12.09, 7.69], [2.17, 6.91, 3.56], [4.98, 11.3, 12.92], [5.75, 14.1, 1.61], [0.61, 3.18, 3.41], [4.82, 1.99, 10.92], [11.32, 9.75, 1.41]], "Te": [[13.13, 13.97, 0.4], [4.14, 0.51, 3.35], [13.1, 2.34, 0.29], [9.21, 7.78, 0.33], [9.72, 13.96, 3.12], [0.55, 14.14, 8.86], [0.87, 2.92, 9.77], [11.3, 1.56, 11.99], [12.47, 13.64, 3.03], [11.61, 2.5, 4.21], [3.23, 1.51, 8.23], [9.1, 4.4, 13.14], [8.66, 11.44, 2.89], [13.65, 5.81, 14.06], [8.89, 11.11, 13.58], [2.83, 4.47, 3.49]]}}, "density": {"method": "The volume that VASP's r²SCAN+rVV10 gave after the learned potential's quench.", "known_error": "It was about 4% under the measured density in 32 chalcogenide glasses and films.", "g_per_cm3": 4.59}, "thermal_conductivity": {"method": "Calculated by the harmonic theory of Allen and Feldman, in r²SCAN+rVV10 without spin, by our plane-wave PAW DFT code. That relaxed the cell's atoms again at its volume, to 0.003 eV/Å, and found its force constants by perturbation theory, at 300 eV and Γ. They were interpolated to 4×4×4 wavevectors, with the long-ranged forces of the Born charges. A mode's diffusivity sums its couplings to the others by the heat flux, and we gave that sum's delta function a Gaussian's standard deviation of 0.35 meV, which is four spacings of the lower half of the modes. The modes have Bose–Einstein statistics, and the structure is frozen at every temperature. Anharmonicity, the long free paths of sound waves, any electrons' heat and a film's interfaces are left out.", "known_error": "It usually reads low, and it failed its check on changes. For about 35 chalcogenide glasses and films at room temperature, it gave a median of about 0.75 of the measured value, and 0.6 to 1.15 for eight in ten. Most bulk selenides read about 0.7, as did Ge₂Sb₂Te₅, the best-measured film, while one laboratory's films and two Te-rich glasses mostly read high. It followed the changes among bulk Ge–Ga–Se glasses, but among like tellurides it did worse than assuming none. Other temperatures are unchecked, and many such glasses soften or crystallise below 600 K.", "at_300_k_w_per_m_k": 0.138, "along_x_y_and_z_at_300_k_w_per_m_k": [0.147, 0.133, 0.134], "by_temperature_w_per_m_k": {"100 K": 0.127, "150 K": 0.133, "200 K": 0.136, "250 K": 0.137, "300 K": 0.138, "400 K": 0.139, "500 K": 0.139, "600 K": 0.139}}, "dielectric_response": {"method": "Perturbation theory in r²SCAN+rVV10 by our DFT code, on one shifted k-point, with the ions' part from the harmonic modes at Γ. One soft mode can dominate that part in a cell.", "known_error": "These weren't checked against measurements, and defect levels in a quenched cell's gap can inflate them. In 99 chalcogenide cells the electronic constant was a median 6% above that of a method in VASP, and the static one 9%.", "electronic_dielectric_constant": 9.07, "static_dielectric_constant": 13.7, "mean_born_charges_e": {"As": 1.81, "Se": -0.94, "Te": 1.02}}, "run_times": ["r²SCAN+rVV10 relaxation, perturbation theory with a field and Allen–Feldman sums in our DFT code (98 atoms): 1,060 s on 16 vCPUs (AMD EPYC)."]}